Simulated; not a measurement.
{"series": "Scattering at one chosen face of each conductor, with a thin quenched layer of SiO2 with about 4 more O atoms on each nm²", "what_changes": "the conductor, and with it the face", "about": "These values are gathered from the members' own records, and the series may have further members that aren't given here. A pair of members is compared in the methods that have both. The methods disagree on it if two put it in opposite orders, each by more than any stated margin, and it's otherwise too close to tell if one is within that margin. Signs are counted likewise. A percentage is null where the mean size is within the margin. Agreement between methods doesn't show that they're right.", "quantities": [{"quantity": "drift_lost", "methods_and_checks": ["Plane-wave PAW DFT in the DFT code gave the probabilities with which the face reflects each Bloch state at the Fermi level of a half-infinite crystal into each other one. Boltzmann's equation then gave what that costs a current along the face, with the crystal's own band velocities and one mean free path for all states. Nothing is fitted. Structures were relaxed in r²SCAN (with rVV10 under a sheet), in cells about 1 nm wide, but for steps and ordered layers. A learned potential first relaxed any defects and roughness, and annealed or melted any cover that was laid at random, which may have ordered. All methods share those structures. Faces and their endings were chosen by their geometry, and not by their energies. drift_lost is 0 for a face that keeps every electron's velocity along it, and 1 for a diffuse one, and it passes 1 where electrons are turned back. One minus it is the specularity that gives a thick film the same resistivity under Fuchs' boundary condition on this crystal's own Fermi surface. That isn't the one that the free-electron formula would fit, nor the share that keeps its wavevector. The added resistivity times the thickness is for one such face on a film that is much thicker than the mean free path, and doesn't depend on that path. Both are means over the current's directions in the face, unless one is named. A point defect's cross-section is the rise in drift_lost over the flat bare face's, times the area for each defect. The atoms are frozen. Left out are roughness on scales beyond the cell, any conduction by surface states or by a covering layer itself, collisions while an electron lingers at the face, and a thin film's own quantised bands. This method missed its lab check. The main method differed from 14 measured rises in resistivity of thin single-crystal films, of 6 elemental metals, by a factor of 1.8 on average (all too low), with a guessed roughness or cover and the other face diffuse. In the one magnet it was over fourfold too low. It differed from 12 measured effects of covering or roughening a face by a factor of 2.0 on average, and on differences between one metal's covers did hardly better than predicting none. Nearly all of those measurements are from one laboratory. No compound has a firm check. Earlier calculations of scattering at faces missed too. For adsorbates in eight small cells, a cutoff of 570 eV, a thicker slab and a denser self-consistent mesh each moved drift_lost by at most 1.5%, four times the summed k-points by at most 3% (but one bare face's by 7%), and a deeper and finer relaxation by at most 6%. Cells 1.5 times as wide moved it by at most 3% for four rough faces and by +13% for an oxidised one, and raised four lone adsorbates' cross-sections by 0 to 23%. A smearing of 0.2 eV can itself change a face's reflections. Quantum wave packets, in tight-binding models fitted to DFT, were run on wide unrelaxed films 4 to 10 nm thick, with a lifetime of 15 fs. Their rise over the bulk's resistivity was the following multiple of this model's for the same finite film: 1.07 to 1.4 for rough Cu(111) and Cu(100), 1.4 to 1.6 for rough Rh(111), 1.6 to 2.4 for rough Mo(100), 0.8 to 0.9 for flat Cu(111), 1.2 to 1.3 for flat Rh(111), and 1.6 to 1.9 for flat Mo(100). On flat Cu(100) they gave a rise of 2 to 4%, where this model gives under 0.5%."], "members": [{"member": "Cu(111)"}, {"member": "Al(111)", "note": "Its two samples' drift_lost differs by 0.05.", "r²SCAN": 0.88, "PBEsol": 0.884, "LAK": 0.879}, {"member": "Co(0001)"}, {"member": "CoAl(110)"}, {"member": "CuAl2(110), ending in Al that lies 1.35 Å above the next layer, of Al (cut 1)", "note": "Its own record has a doubt.", "r²SCAN": 0.747, "PBEsol": 0.738, "LAK": 0.748}, {"member": "Ir(111)"}, {"member": "IrAl(110)", "note": "Its own record has a doubt."}, {"member": "Mo(110)"}, {"member": "NiAl(110)", "r²SCAN": 0.798, "PBEsol": 0.777, "LAK": 0.802}, {"member": "NiSi2(111), ending in Si that lies 0.78 Å above the next layer, of Ni"}, {"member": "Rh(111)"}, {"member": "RhAl(110)", "note": "Its two samples' drift_lost differs by 0.11. Its own record has a doubt."}, {"member": "Ru(0001)", "r²SCAN": 0.63, "PBEsol": 0.635, "LAK": 0.621}, {"member": "RuAl(110)", "r²SCAN": 0.72, "PBEsol": 0.725, "LAK": 0.728}, {"member": "TiSi2(001)", "note": "In this cell the flat bare face is reconstructed, with its outermost atoms 0.16 Å rms off the crystal's period. It may differ in another cell or when warm.", "r²SCAN": 0.821, "PBEsol": 0.822, "LAK": 0.826}, {"member": "W(110)", "r²SCAN": 0.621, "PBEsol": 0.649, "LAK": 0.618, "PBEsol+SOC": 0.654}]}, {"quantity": "one face's added resistivity times the film's thickness, in µΩ cm nm", "methods_and_checks": ["Plane-wave PAW DFT in the DFT code gave the probabilities with which the face reflects each Bloch state at the Fermi level of a half-infinite crystal into each other one. Boltzmann's equation then gave what that costs a current along the face, with the crystal's own band velocities and one mean free path for all states. Nothing is fitted. Structures were relaxed in r²SCAN (with rVV10 under a sheet), in cells about 1 nm wide, but for steps and ordered layers. A learned potential first relaxed any defects and roughness, and annealed or melted any cover that was laid at random, which may have ordered. All methods share those structures. Faces and their endings were chosen by their geometry, and not by their energies. drift_lost is 0 for a face that keeps every electron's velocity along it, and 1 for a diffuse one, and it passes 1 where electrons are turned back. One minus it is the specularity that gives a thick film the same resistivity under Fuchs' boundary condition on this crystal's own Fermi surface. That isn't the one that the free-electron formula would fit, nor the share that keeps its wavevector. The added resistivity times the thickness is for one such face on a film that is much thicker than the mean free path, and doesn't depend on that path. Both are means over the current's directions in the face, unless one is named. A point defect's cross-section is the rise in drift_lost over the flat bare face's, times the area for each defect. The atoms are frozen. Left out are roughness on scales beyond the cell, any conduction by surface states or by a covering layer itself, collisions while an electron lingers at the face, and a thin film's own quantised bands. This method missed its lab check. The main method differed from 14 measured rises in resistivity of thin single-crystal films, of 6 elemental metals, by a factor of 1.8 on average (all too low), with a guessed roughness or cover and the other face diffuse. In the one magnet it was over fourfold too low. It differed from 12 measured effects of covering or roughening a face by a factor of 2.0 on average, and on differences between one metal's covers did hardly better than predicting none. Nearly all of those measurements are from one laboratory. No compound has a firm check. Earlier calculations of scattering at faces missed too. For adsorbates in eight small cells, a cutoff of 570 eV, a thicker slab and a denser self-consistent mesh each moved drift_lost by at most 1.5%, four times the summed k-points by at most 3% (but one bare face's by 7%), and a deeper and finer relaxation by at most 6%. Cells 1.5 times as wide moved it by at most 3% for four rough faces and by +13% for an oxidised one, and raised four lone adsorbates' cross-sections by 0 to 23%. A smearing of 0.2 eV can itself change a face's reflections. Quantum wave packets, in tight-binding models fitted to DFT, were run on wide unrelaxed films 4 to 10 nm thick, with a lifetime of 15 fs. Their rise over the bulk's resistivity was the following multiple of this model's for the same finite film: 1.07 to 1.4 for rough Cu(111) and Cu(100), 1.4 to 1.6 for rough Rh(111), 1.6 to 2.4 for rough Mo(100), 0.8 to 0.9 for flat Cu(111), 1.2 to 1.3 for flat Rh(111), and 1.6 to 1.9 for flat Mo(100). On flat Cu(100) they gave a rise of 2 to 4%, where this model gives under 0.5%."], "members": [{"member": "Cu(111)"}, {"member": "Al(111)", "note": "Its two samples' drift_lost differs by 0.05.", "r²SCAN": 8.33, "PBEsol": 7.9, "LAK": 8.5}, {"member": "Co(0001)"}, {"member": "CoAl(110)"}, {"member": "CuAl2(110), ending in Al that lies 1.35 Å above the next layer, of Al (cut 1)", "note": "Its own record has a doubt.", "r²SCAN": 9.78, "PBEsol": 9.22, "LAK": 10.05}, {"member": "Ir(111)"}, {"member": "IrAl(110)", "note": "Its own record has a doubt."}, {"member": "Mo(110)"}, {"member": "NiAl(110)", "r²SCAN": 11.05, "PBEsol": 10.7, "LAK": 11.16}, {"member": "NiSi2(111), ending in Si that lies 0.78 Å above the next layer, of Ni"}, {"member": "Rh(111)"}, {"member": "RhAl(110)", "note": "Its two samples' drift_lost differs by 0.11. Its own record has a doubt."}, {"member": "Ru(0001)", "r²SCAN": 4.51, "PBEsol": 4.57, "LAK": 4.46}, {"member": "RuAl(110)", "r²SCAN": 7.85, "PBEsol": 7.88, "LAK": 7.97}, {"member": "TiSi2(001)", "note": "In this cell the flat bare face is reconstructed, with its outermost atoms 0.16 Å rms off the crystal's period. It may differ in another cell or when warm.", "r²SCAN": 13.49, "PBEsol": 13.55, "LAK": 13.52}, {"member": "W(110)", "r²SCAN": 9.03, "PBEsol": 8.71, "LAK": 10.09, "PBEsol+SOC": 10.31}]}]}